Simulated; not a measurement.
{"formula": "UNp2F11", "space_group": "Ibam", "property": "Bader charges", "method": {"name": "r²SCAN+U (U = 1 eV on uranium and 1 eV on Np), with Bader's analysis of the density", "program": "our DFT code", "known_error": "In our tests on over 100 crystals, our DFT code's and VASP's mean charges of an element differed by 0.01 e in the median, and by about 0.3 e at most, in perchlorates, where our DFT code's match a calculation with all the electrons."}, "notes": ["A Bader charge is not an oxidation state: in a salt it's usually smaller, and in an alloy it also counts how the atoms share the space.", "Our own script averages the atoms' charges, and gives any maximum of the density on a bond between two like atoms of a non-metal or metalloid to those atoms.", "Electrons between the atoms, as in an electride, count as an atom's unless the density has a maximum there.", "The values leave out spin–orbit coupling.", "The remaining notes are on the crystal's structure and ground state.", "The ground state's moments on uranium and neptunium are the spins alone, without the orbital moments that spin–orbit coupling brings. The real moments on uranium and neptunium, and their order, may be quite different, or they may vanish.", "r²SCAN+U can choose the wrong magnetic order, or give one to a crystal that really has none."], "caution": "The crystal's structure or ground state is in some doubt; see the notes after the results.", "values": {"mean_charges_e": {"U": 2.96, "Np": 2.68, "F": -0.76}, "mean_basin_volumes_Å3": {"U": 15.9, "Np": 17.5, "F": 15.8}}, "structure": {"cell": {"a": 8.401, "b": 10.71, "c": 11.098}, "sites": [["U", "4a", 0, 0, 0.25], ["Np", "8j", 0.1417, 0.3193, 0], ["F", "4d", 0.5, 0, 0], ["F", "8j", 0.1303, 0.7159, 0], ["F", "16k", 0.09, 0.1692, 0.1432], ["F", "16k", 0.2147, 0.0688, 0.3605]], "relaxed_in": "r²SCAN+U (U = 1 eV on uranium and 1 eV on Np)", "starting_structure": "a calculated one from the Alexandria database"}, "ground_state": {"method": "r²SCAN+U", "program": "our DFT code", "energy_above_hull_meV_per_atom": 66, "magnetic_order": "ferromagnetic", "kind_of_order_is_decided_in_this_method": false}, "notes_on_the_results": {"notes": ["The basins leave out 10% of the cell, where the density is under 0.001 electrons per bohr³.", "The remaining notes are on the crystal's structure and ground state.", "The magnetic order is undecided, since the lowest states are too close to rank with confidence.", "The ground state's Fermi level lies about 0.2 eV above a gap of about 0.8 eV, with 2 electrons between them for every 28 atoms, and about 0.2 eV below a gap of about 0.7 eV, with 2 holes between them for every 28 atoms.", "The crystal comes out as a metal with its U, which suits insulators: a U favours moments, and an order of charges or orbitals that would open a gap can be missed."]}, "run_times": {"this_property": ["Our DFT code, r²SCAN+U single point with Bader charges (28 atoms, 192 k-points, spin-polarised): 1.9 min on 16 vCPUs (AMD EPYC)."]}}